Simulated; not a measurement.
{"formula": "Ca2MgZn", "space_group": "P4/mmm", "property": "optical response and colour of a metal", "method": {"name": "r²SCAN", "program": "dft", "known_error": "In our tests on 21 metals, its reflectance near 633 nm missed the measured one by 4 percentage points in the median, but by 19 to 28 in copper, TiN and AuAl₂, and in an earlier test by 38 in VN."}, "notes": ["The spectrum is that of independent particles, without local fields or spin–orbit coupling. The free electrons' damping isn't calculated, but taken as 0.1 eV. The transitions between bands are smeared by 0.1 eV, and their lifetimes, which would smooth peaks and dips, are left out.", "A reflectance is a flat surface's at normal incidence, and the colour is that of its mirror reflection in daylight. They and ε are means over polarisations. The film is free-standing and has that mean ε, and the sunlight is AM1.5G. The sphere is far smaller than the wavelength, and a value for a range is a mean over photon energy. The dip is the lowest clear local minimum from 390 to 750 nm, and its place is only rough.", "The lowest plasmon is taken as the first energy at which ε₁ rises through zero with an ε₂ under 2, or under 5 if that zero is sharp. The strongest peak of energy loss can lie far higher. Over 8 eV ε₁ often grazes zero, so the plasmon can be many eV wide, and another zero could have counted. Its energy hasn't been tested against measurement."], "structure": {"cell": {"a": 5.365, "c": 3.851}, "sites": [["Ca", "2e", 0, 0.5, 0.5], ["Mg", "1a", 0, 0, 0], ["Zn", "1c", 0.5, 0.5, 0]], "relaxed_in": "r²SCAN", "starting_structure": "a calculated one from the Alexandria database"}, "values": {"unscreened_plasma_energy_of_free_electrons_eV": 5.64, "least_unscreened_plasma_energy_over_polarisations_eV": 5.43, "polarisation_of_plasmon_and_onset": "none, as they are those of the mean ε", "lowest_plasmon_eV": 10.72, "interband_onset_eV": null, "reflectance_percent": {"450 nm": 61, "550 nm": 57, "633 nm": 51, "650 nm": 52}, "permittivity_at_633_nm": {"ε1": -3.5, "ε2": 10}, "dip_in_reflectance": {"wavelength_nm": 610, "reflectance_percent": 50}, "interband_ε2": {"0.5 eV": 24, "0.75 eV": 7.9, "1 eV": 3.9, "1.25 eV": 3.0, "1.5 eV": 9.6, "2 eV": 10, "3 eV": 5.1, "5 eV": 2.0}, "plasmonic_quality_−ε1/ε2_at_633_nm": 0.35, "colour_CIELAB": {"L*": 80, "a*": -5, "b*": -5, "C*": 7}, "sunlight_absorbed_by_an_opaque_piece_percent": 32, "daylight_through_a_10_nm_film_percent": 35, "width_of_hyperbolic_range_eV": 0.0, "absorption_of_a_small_sphere_in_water_um2_per_um3": {"400 to 700 nm": 31, "700 to 1350 nm": 9.0}, "mean_interband_ε2_from_800_to_2500_nm": 7.4}, "ground_state": {"method": "r²SCAN", "program": "dft", "energy_above_hull_meV_per_atom": 62, "magnetic_order": "none"}, "notes_on_the_results": {"notes": ["The free electrons' plasma energy is 5.64 eV (5.7 across c and 5.4 along c). With the transitions between bands, the lowest plasmon lies at 10.72 eV, where the mean ε₁ rises through zero and ε₂, with the free electrons' part, is 0.18.", "Up to 8 eV, the mean ε₂ of the transitions between bands has local peaks of 13 at 2.2 eV and 2.4 at 5.9 eV. It is already over 1 at 0.3 eV, the lowest energy that is looked at, so no onset is given. A clear window, in which it stays under 1 just above the plasmon, is looked for only where the plasmon lies under 5 eV.", "Between 0.5 and 5 eV, a small sphere of it in water absorbs with its most prominent peak at 4.64 eV, where its cross-section for each volume is 182 μm² per μm³ and ε is −2.6 + 2.4i. The sphere's plasmon needs ε₁ near −3.5 and a small ε₂.", "The remaining notes are on the crystal's structure and ground state.", "Another structure of this formula, one from Alexandria in space group Cmcm, lies 50 meV per atom below the crystal."]}, "run_times": {"this_property": ["r²SCAN single point with independent-particle optics (4 atoms, 512 k-points, 64 bands, k·p interpolation between the k-points): 46 s on 4 vCPUs (Intel Xeon)."]}}